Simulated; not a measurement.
{"formula": "Ga3Al2P3S3", "space_group": "Pmm2", "property": "piezoelectric response", "method": {"name": "r²SCAN, from the Berry phases and stresses of strained cells, the Born charges and the vibrations at Γ, at 0 K", "program": "dft", "known_error": "In our tests of r²SCAN on three crystals like wurtzite, d₃₃ was 2 to 20% from the measured one, and a soft crystal's coefficients, or those whose electrons' and atoms' parts largely cancel, can be much further off."}, "notes": ["The coefficients are the independent ones of one domain, in Voigt's notation, with x along a and y in the plane of a and b. e is for a held strain, and d for a free crystal. Both change sign in the inverted crystal.", "The remaining notes are on the crystal's structure and ground state.", "The gap in r²SCAN is typically 20 to 30% too narrow, by our tests."], "caution": "Some of these results are doubtful; see the notes after them.", "structure": {"cell": {"a": 3.784, "b": 11.364, "c": 5.423}, "sites": [["Ga", "1a", 0, 0, 0], ["Ga", "2h", 0.5, 0.1678, 0.492], ["Al", "2g", 0, 0.344, 0.9824], ["P", "1c", 0.5, 0, 0.7445], ["P", "2g", 0, 0.1737, 0.2393], ["S", "1b", 0, 0.5, 0.2175], ["S", "2h", 0.5, 0.3362, 0.7348]], "relaxed_in": "r²SCAN", "starting_structure": "a calculated one, made by putting other elements into a structure from the Materials Project or the Crystallography Open Database and relaxing it with the learned potential PET-OMat"}, "values": {"largest_longitudinal_e_C_per_m2": 0.17, "largest_longitudinal_d_pC_per_N": 2.4, "largest_shear_d_pC_per_N": 6.3, "size_of_hydrostatic_d_pC_per_N": 0.0, "largest_longitudinal_g_mV_m_per_N": 31.0, "largest_thickness_coupling_k2_percent": 0.3, "largest_shear_thickness_coupling_k2_percent": 1.8, "largest_clamped_film_e31f_C_per_m2": 0.23, "largest_harvesting_figure_GPa": 0.67, "e_C_per_m2": {"e15": 0.16, "e24": 0.23, "e31": 0.02, "e32": 0.01, "e33": -0.02}, "d_pC_per_N": {"d15": 3.2, "d24": 6.3, "d31": 0.3, "d32": 0.1, "d33": -0.4}, "elastic_constants_GPa": {"C11": 145, "C12": 13.4, "C13": 39.8, "C22": 123, "C23": 36.1, "C33": 91.5, "C44": 35.7, "C55": 51.3, "C66": 17.1}}, "ground_state": {"method": "r²SCAN", "program": "dft", "energy_above_hull_meV_per_atom": 37, "magnetic_order": "none"}, "notes_on_the_results": {"notes": ["The longitudinal e is largest in size along (x, y, z) = (0.00, 0.83, 0.56), at +0.17 C/m². Of that, −0.67 comes from the electrons with the atoms held, and +0.84 from the atoms' shifts.", "A plate's most nearly longitudinal thickness vibration has a coupling k² of up to 0.3%, with the plate's normal along (x, y, z) = (0.39, 0.74, 0.55). Along it, the static permittivity with the cell held is 8.9, and the stiffness against stretching is 105 GPa. A shear thickness vibration's k² is up to 1.8%, with the normal along b. Its motion is along (x, y, z) = (0.00, 0.00, 1.00), with an e of 0.23 C/m² in size and a stiffness at zero field of 35.7 GPa. The static permittivity along that normal is 8.6.", "In a film that its substrate holds in the plane, the transverse coefficient e₃₁,f, which is the charge on its faces for a stretch in the plane, is up to 0.23 C/m² in size, with the film's normal along (x, y, z) = (0.00, 0.79, 0.61). With that normal, e₃₁,f is −0.23 C/m² for a stretch along (x, y, z) = (0.00, −0.61, 0.79), against −0.04 for one across that. Of the −0.23, +0.53 comes from the electrons with the atoms held, and −0.76 from the atoms' shifts. The harvesting figure e₃₁,f²/ε is up to 0.67 GPa, with the normal along (x, y, z) = (0.00, 0.79, 0.61), where the film's relative permittivity is 8.7.", "In size, the largest longitudinal d is 2.4 pC/N, along (x, y, z) = (0.00, 0.83, 0.56). The largest voltage coefficient g of a plate with electrodes on its faces, which is d over the free crystal's permittivity, both along its normal, is 31.0 mV m/N, along (x, y, z) = (0.00, 0.83, 0.56). The largest shear coefficient of any cut is 6.3 pC/N in size, with the field along b, and the shear in a plane that contains the field. The hydrostatic coefficient, which is the polarisation that an equal pressure on all sides gives, is 0.0 pC/N in size. For a field along the polar axis, in whichever sense gives the larger result, the least of the three principal strain coefficients is −0.3 pC/N. That is no further from zero than its error of 0.8 pC/N, so its sign isn't settled.", "The electrons' and the atoms' parts largely cancel, so e and the figures that follow from it are rough."]}, "run_times": {"this_property": ["r²SCAN DFPT Γ-point phonons, permittivity and Born charges with their ground state (11 atoms, 64 k-points, further k-points of its own for the field's response): 59 s on 16 vCPUs (Intel Xeon).", "r²SCAN single point with Berry-phase polarisation, 7 runs (11 atoms, 105 k-points): 11 to 15 s each on 4 vCPUs (AMD EPYC), summing to 93 s.", "Together these used 22 vCPU-minutes."]}}